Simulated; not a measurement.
{"step": "RhF5* → RhF4* + F*", "face": "Rh(111)", "about": "Part of a network of reactions for the thermal atomic layer deposition of Rh on itself. The slab was cut from the crystal at rev-vdW-DF2's lattice (a = 3.811 Å), and is 6.6 Å thick, with its lowest 50% of atoms held. In rev-vdW-DF2's tests of this slab with Cl, CO and an adatom, a finer k-mesh than the energies' moved an energy of adsorption by up to 0.01 eV (0.6%), a wider cell (where the site was the same) by 0.04 eV (2.1%), and more held layers by 0.06 eV (3.0%), where the percentages are of those energies' mean size. The clean slab has no moment in rev-vdW-DF2, but r²SCAN+rVV10 has a magnetic state that is 3 meV an atom lower, which isn't used.", "method": "Plane-wave PAW DFT in our DFT code. rev-vdW-DF2 made the structures and vibrations, from starts that learned potentials proposed, and r²SCAN+rVV10, optB88-vdW and RPBE are single points on those structures. optB88-vdW is close kin to rev-vdW-DF2, so their agreement shows little, and RPBE has no dispersion, so it binds large fragments too weakly. A star marks what is adsorbed. Each fragment is alone in its cell on a clean face, where a film that grows is crowded and rough. Energies are electronic, with no zero-point energy unless they say so. The slab is Rh64, with its lowest 32 atoms held, in a cell of 1.01 nm² by 25 Å, with a dipole correction. Its k-mesh is 2×2 shifted for structures and 3×3 shifted for energies, which are extrapolated from a Gaussian smearing of 0.2 eV. Each energy had a search for lower electronic states. rev-vdW-DF2's also tested for a magnet, and the other methods have spin only where it found one. Wavenumbers are with the slab held still, so by the reduced mass the stretch of a bond to one of its atoms is too low, by up to about half where that atom is much the lighter. Reactants and products are each at their lowest found, and apart, from runs that aren't among those timed here. Atoms count as bonded within 1.22 times the sum of their covalent radii plus 0.1 Å, and hollows of different stacking aren't told apart.", "search": "The learned potential PET-MAD began 18 scans and 40 guesses with the bonds half made, and refined the lowest, which it also tried at 24 other places. Another learned potential climbed from 32 copies of the lowest tops. DFT tried 3 of the lowest paths, and a lower one may exist. Moves between sites and conformers are taken to be faster than the step. One calculator jumped between all these structures, which is the likely cause of any warning on its trajectory's energy.", "known_errors": ["Against 15 barriers of small molecules on Ru, Rh, Ir and NiAl, derived from measurements (three are those of functionals that match molecular beams, one of them RPBE), the mean absolute error was 0.41 eV (46% of the mean size) in rev-vdW-DF2, 0.50 (55%) in r²SCAN+rVV10, 0.35 (39%) in optB88-vdW and 0.16 (18%) in RPBE. On average rev-vdW-DF2 put the 7 from the gas 0.56 eV (77%) too low, the 5 splittings on the surface 0.29 eV (31%) too low and the 3 recombinations 0.28 eV (22%) too high. In rev-vdW-DF2, 29 differences between them of over 0.2 eV (0.87 on average) were 58% off, and 86% had the right sign. So rev-vdW-DF2 missed our pass mark (0.2 eV and 25%, with differences under 50% off and 85% right in sign). RPBE met it. Trends between faces are barely tested. No measured case had a halogen, a precursor or a large ligand, or was on Mo or a silicide.", "In all 26 whole reactions that were checked against tabulated enthalpies (of metal halides, carbonyls and RuO₄), all four methods put the way from the gaseous precursor to the film too far uphill, by a mean 1.6 to 1.9 eV a molecule (47% to 57% of the mean size). Their spread doesn't show this error, and how it's shared among the steps is unknown.", "A random 162 steps were searched again on PET-MAD alone, about three times as hard and from another seed. In rev-vdW-DF2 its top was over 0.1 eV lower (about 14% of a typical barrier) in 24, and that much higher in 11. Only 10 of the lower ones were converged saddles that lead to the products, and those were at most 0.5 eV lower.", "As a test of the program alone, VASP made r²SCAN+rVV10 single points on the same structures for 1099 steps of smaller fragments without spin. Its barriers differed from our DFT code's by a mean 0.004 eV (0.6% of their mean size), and by at most 0.03."], "outcome": "The top is a saddle that was converged on DFT's forces, with a negative curvature along its mode. DFT relaxations from its two sides gave the structures before and after it. Those could stop at 0.05 eV/Å, so either may be a shelf and no true minimum.", "top_above_the_reactants_eV": {"rev-vdW-DF2": 0.43, "r²SCAN+rVV10": 0.48, "optB88-vdW": 0.42, "RPBE": 0.44, "range": "0.06 eV, 14% of their mean size (0.06 eV without RPBE)"}, "reaction_energy_eV": {"rev-vdW-DF2": -0.68, "r²SCAN+rVV10": -0.82, "optB88-vdW": -0.74, "RPBE": -0.53, "range": "0.29 eV, 42% of their mean size (0.14 eV without RPBE)", "signs": "agree"}, "rates": {"about": "By transition-state theory, at kT/h over the highest in free energy of the top and the two sides, with no tunnelling, diffusion or count of equivalent paths. Where two fragments meet, a constant is per site, and is to be multiplied by both coverages. The adsorbate's atoms vibrate harmonically on a rigid slab, with imaginary modes and those under 50 cm⁻¹ raised to that, which understates the entropy of what is loosely bound.", "°C": [200, 300, 400], "forward": {"rev-vdW-DF2_zero_point_change_to_the_top_eV": -0.04, "rev-vdW-DF2_prefactor_over_the_top_at_300_°C_per_s": "2.0e+13", "log10_rate_constant_per_s": {"rev-vdW-DF2": [9.1, 9.9, 10.4], "r²SCAN+rVV10": [8.5, 9.4, 10.0], "optB88-vdW": [9.2, 10.0, 10.5], "RPBE": [9.0, 9.8, 10.4], "range": [0.7, 0.6, 0.5], "range_without_RPBE": [0.7, 0.6, 0.5]}}, "backward": {"rev-vdW-DF2_zero_point_change_to_the_top_eV": -0.01, "rev-vdW-DF2_prefactor_over_the_top_at_300_°C_per_s": "7.0e+12", "log10_rate_constant_per_s": {"rev-vdW-DF2": [1.0, 3.1, 4.6], "r²SCAN+rVV10": [-1.0, 1.5, 3.2], "optB88-vdW": [0.5, 2.7, 4.2], "RPBE": [2.5, 4.4, 5.6], "range": [3.5, 2.9, 2.4], "range_without_RPBE": [2.0, 1.6, 1.4]}}}, "in_rev-vdW-DF2": {"apart": {"RhF5*": "Rh to 2 Rh; F to 1 Rh (×4)", "RhF4*": "Rh to 1 Rh; F to 1 Rh (×4)", "F*": "F to 3 Rh"}, "along_the_path": {"before": {"eV_against_the_top_on_the_structures_mesh": -0.4, "parting_Rh1–F5_Å": 1.98, "bonded": "Rh to 2 Rh; F to 1 Rh (×4)"}, "top": {"eV_against_the_top_on_the_structures_mesh": 0.0, "parting_Rh1–F5_Å": 2.49, "bonded": "Rh to 2 Rh; F to 1 Rh (×3); F to 3 Rh"}, "after": {"eV_against_the_top_on_the_structures_mesh": -0.91, "parting_Rh1–F5_Å": 5.1, "bonded": "Rh to 2 Rh; F to 1 Rh (×4); F to 3 Rh"}}, "at_the_top": {"bonds_to_the_slab_Å": {"Rh1–Rh(s)": [2.54, 2.73], "F2–Rh(s)": [2.1], "F3–Rh(s)": [2.14], "F4–Rh(s)": [2.12], "F5–Rh(s)": [2.28, 2.33, 2.38]}, "own_bonds_Å": {"Rh1–F2": 1.98, "Rh1–F3": 2.03, "Rh1–F4": 2.01, "Rh1–F6": 1.9}, "bader_charge_e": -1.48, "bader_charges_e": {"Rh1": 1.31, "F2": -0.53, "F3": -0.57, "F4": -0.56, "F5": -0.61, "F6": -0.5}, "work_function_eV": {"clean": 5.43, "with_it": 6.75}, "d_band_centre_of_the_bonded_atoms_when_clean_eV": -1.77, "largest_move_of_a_slab_atom_Å": 0.08, "wavenumbers_cm-1": "156i 52 57 82 99 114 149 154 175 210 265 285 287 323 411 423 440 572", "structure_Å": "Rh1 0.00 0.00 2.23; F2 -1.18 1.59 2.15; F3 -1.71 -1.08 2.13; F4 1.64 1.15 2.15; F5 1.77 -1.66 1.69; F6 0.37 -0.67 3.97; Rh(s) 0.41 -0.99 -0.07; Rh(s) -0.94 1.39 0.07; Rh(s) -2.29 -0.99 0.07; Rh(s) 1.81 1.39 0.06; Rh(s) 1.77 -3.34 0.00; Rh(s) 3.16 -0.97 0.02"}}, "run_times": ["a search for a fragment's poses with the learned potential PET-MAD (70 atoms): 189 s on 16 vCPUs (AMD EPYC).", "a search for a step's saddles with the learned potential PET-MAD (70 atoms): 682 s on 16 vCPUs (AMD EPYC).", "rev-vdW-DF2 search for a saddle and its ends in our DFT code, with the learned potential PET-MAD choosing the steps (70 atoms): 1,165 s on 16 vCPUs (AMD EPYC).", "rev-vdW-DF2 relaxation of a slab in our DFT code (64 atoms): 27 s on 16 vCPUs (AMD EPYC).", "rev-vdW-DF2 single point on a slab in our DFT code, with a search for lower electronic states, 3 runs (64 to 70 atoms): 18 to 463 s each on 16 vCPUs (AMD EPYC).", "r²SCAN+rVV10 single point on a slab in our DFT code, with a search for lower electronic states, 2 runs (64 to 70 atoms): 101 to 217 s each on 16 vCPUs (AMD EPYC).", "optB88-vdW single point on a slab in our DFT code, with a search for lower electronic states, 2 runs (64 to 70 atoms): 40 to 60 s each on 16 vCPUs (AMD EPYC).", "RPBE single point on a slab in our DFT code, with a search for lower electronic states, 2 runs (64 to 70 atoms): 29 to 61 s each on 16 vCPUs (AMD EPYC).", "searches for saddles and their ends with a learned potential, and not DFT (70 atoms): 12 s on one shared H100.", "rev-vdW-DF2 force constants of an adsorbate by finite differences in our DFT code (70 atoms): 686 s on 16 vCPUs (AMD EPYC)."]}